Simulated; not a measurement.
{"formula": "WTe2", "space_group": "P6_3/mmc", "property": "point defect", "of": {"defect": "W vacancy"}, "method": {"name": "r²SCAN+rVV10 supercell at one k-point, searched from several starting structures in PBEsol, corrected for its size, and set against HSE06's band edges", "program": "VASP 6.6.1, with our DFT code for the band edges and the permittivity, and pydefect 0.10.1 for the correction", "known_error": "This sort of defect wasn't checked systematically, but donors' levels deeper than 0.1 eV were 0.4 eV from measured ones on average, and anion vacancies' 0.6 eV; formation energies were 0.5 eV off for Schottky and Frenkel pairs, nearly all in halides, and a like calculation of neutral oxygen vacancies was 0.8 eV off."}, "notes": ["Charges from +2 to −4 were calculated, in a supercell of 54 atoms whose images lie 10.6 Å apart. There, at one mean-value k-point, away from Γ, VASP relaxed 43 defect structures with PBEsol, and then, with r²SCAN+rVV10, the best at each charge that the defect held. A relaxation stops, often at its first step in the second functional, once it is predicted to gain under 4 meV more in the first or 8 meV in the second, and that gain is counted. One that runs out of steps may have up to 50 meV left. The size correction (after Kumagai and Oba) uses a static permittivity of 8.3 to 18.5 by axis.", "The remaining notes are on the crystal's structure and ground state.", "A real form can lie above another if it is made at high pressure or temperature. DFT can also misrank two forms, as r²SCAN puts rutile above anatase, and hcp Co above bcc.", "Without spin–orbit coupling, a narrow gap in r²SCAN+rVV10 of a compound of Sb, Te, Hg or Tl can be too wide as well as too narrow.", "With spin–orbit coupling a gap in r²SCAN+rVV10 is usually too narrow, so it needn't be nearer the real one than the gap without."], "caution": "Some of these results are doubtful; see the notes after them.", "structure": {"cell": {"a": 3.539, "c": 14.212}, "sites": [["W", "2c", "1/3", "2/3", 0.25], ["Te", "4f", "1/3", "2/3", 0.6234]], "relaxed_in": "r²SCAN+rVV10", "starting_structure": "a calculated one from the Materials Project"}, "values": {"host_band_gap_eV": 1.24, "stable_charges": [2, 1, 0, -1, -2], "transition_levels": [{"charges": "+2/+1", "above_valence_band_eV": 0.12, "below_conduction_band_eV": 1.12}, {"charges": "+1/0", "above_valence_band_eV": 0.33, "below_conduction_band_eV": 0.91}, {"charges": "0/-1", "above_valence_band_eV": 0.74, "below_conduction_band_eV": 0.5}, {"charges": "-1/-2", "above_valence_band_eV": 1.04, "below_conduction_band_eV": 0.2}], "formation_energy_with_fermi_level_at_valence_band_top_eV": {"+2": 2.16, "+1": 2.27, "0": 2.6, "-1": 3.34, "-2": 4.38, "-3": 5.63, "-4": 7.07}, "formation_energy_with_fermi_level_in_mid_gap_eV": 2.6, "growth_for_these_energies": {"favours_the_defect": "most", "chemical_potentials_from_elements_at_0_K_eV": {"W": -0.25}, "in_equilibrium_with": ["elemental Te"]}, "opposite_growth": {"chemical_potentials_from_elements_at_0_K_eV": {"W": 0.0}, "in_equilibrium_with": ["elemental W"], "adds_to_formation_energy_eV": 0.25}, "unpaired_electrons": {"+2": 0, "+1": 1, "0": null, "-1": null, "-2": null}, "capture_of_a_carrier": {"charge_before": -1, "captures": "hole", "zero_phonon_line_eV": 0.74, "relaxation_energy_eV": 0.08, "mean_phonon_energy_meV": null, "huang_rhys_factor": null, "classical_barrier_to_nonradiative_capture_eV": null, "emission_peak_if_radiative_eV": 0.66, "emission_width_at_300_K_eV": 0.15}}, "ground_state": {"method": "r²SCAN+rVV10", "program": "our DFT code", "energy_above_hull_meV_per_atom": 30, "magnetic_order": "none"}, "notes_on_the_results": {"notes": ["Aligned by the mean electrostatic potential, HSE06's valence-band top lies 0.16 eV below r²SCAN+rVV10's, and its conduction-band bottom 0.11 eV above r²SCAN+rVV10's, whose gap is 0.97 eV with the supercell's settings. These values leave out spin–orbit coupling, which narrows the ground state's gap by 0.19 eV. Unless it is said below, a deep level stays put while those edges move, so its depth changes by that edge's shift.", "At a charge of −2, with two unpaired electrons and 69% of the atoms' spin on four W, its 6 nearest Te (at first 2.72 Å away) move by up to 0.3 Å inwards. At a charge of −1, with one unpaired electron and 66% of the atoms' spin on four Te, its 6 nearest Te (at first 2.72 Å away) move by up to 0.3 Å inwards. At a charge of 0, with two unpaired electrons and 77% of the atoms' spin on four W and four Te, its 6 nearest Te (at first 2.72 Å away) move by up to 0.3 Å inwards. At a charge of +1, with one unpaired electron and 55% of the atoms' spin on three W, its 6 nearest Te (at first 2.72 Å away) move about 0.15 Å inwards. At a charge of +2, its 6 nearest Te (at first 2.72 Å away) move about 0.15 Å inwards.", "At a charge of −1 the defect can capture a hole from the valence-band top, which frees 0.74 eV. The atoms then move, by 3.8 amu^½ Å in mass-weighted distance, and give 0.08 eV to phonons, so the emission peaks at 0.66 eV. They relax too little within the cell for the phonons' energy to be told from noise, but by a classical estimate the band is 0.15 eV wide at half its height at 300 K. As it came, that energy is 10 meV, for a Huang–Rhys factor of 8.3, which is only for information. The two states' parabolas cross 1.4 eV up, which is the classical barrier to capture without light. Any error in HSE06's gap passes into these energies. With so little relaxation the barrier can't be told from noise either. In our tests in GaN, this method's emission peaks were 0.15 to 0.9 eV too low.", "At a charge of −2 or above, the vacancy's holes can bond the anions around it in many ways. So further starting structures brought those anions together, or moved one towards the empty site. The most promising new structures, if any, were also relaxed in r²SCAN+rVV10, and count where it finds them clearly lower. A still lower one isn't ruled out. The spin isn't settled, since with no unpaired electrons the charge of 0 lies only about 0.09 eV higher than with two; and with three unpaired electrons the charge of −1 lies only about 0.02 eV higher than with one; and with no unpaired electrons the charge of −2 lies only about 0.01 eV higher than with two. That near the valence-band top, and at so high a charge, (+2/+1) may not lie in the gap at all, given the error of the correction for the cell's size. That near the conduction-band bottom, and at so high a charge, (−1/−2) may not lie in the gap at all, given the error of the correction for the cell's size. Not every starting structure settled in the search for a distortion that traps a hole at a charge of −4, so a lower state at a charge of −3 may have been missed.", "The size correction reaches 1.8 eV, so the energy at a charge of −4 is less sure. The level (+2/+1) lies inside r²SCAN's own valence band, and would leave the gap if it moved with that edge to HSE06's. The charge +1 is stable by only 0.11 eV, which is within this method's error, so it may not be stable at all. Each charge's spin was chosen at a k-point that splits degenerate levels, and in PBEsol unless another came close there, so a higher one may be the true one.", "The remaining notes are on the crystal's structure and ground state.", "The crystal lies 30 meV per atom above another structure of this formula, one from the Materials Project in space group Pmn2_1."]}, "run_times": {"this_property": ["Our DFT code, r²SCAN single point, 2 runs (6 atoms): 4 s (98 k-points) and 4 s (363 k-points) on 4 vCPUs (AMD EPYC 9R45).", "Our DFT code, r²SCAN single point with band energies, 4 runs (6 atoms): from 4 s (98 k-points, bands at 24 k-points) to 9 s (128 k-points, bands at 4 k-points) on 4 vCPUs, summing to 25 s.", "Our DFT code, HSE06 single point with band energies (6 atoms, 128 k-points, bands at 2 k-points): 77 s on 16 vCPUs (Intel Xeon).", "Our DFT code, r²SCAN DFPT Γ-point phonons, permittivity and Born charges with their ground state (6 atoms, 243 k-points, further k-points of its own for the field's response): 71 s on 4 vCPUs (AMD EPYC 9R45).", "pydefect, finite-size charge corrections, 42 runs: 2 to 4 s each on 4 vCPUs, summing to 1.9 min.", "Its runs, timed or not, include those on the perfect crystal, and any on an element, but not those behind its hull of competing phases."]}}